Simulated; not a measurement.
{"formula": "Fe2CoPd5", "space_group": "Pbam", "property": "orbital make-up of the electronic states", "method": {"name": "r²SCAN, with Löwdin's projections of the states", "program": "our DFT code", "known_error": "In our tests on 61 crystals, our DFT code and VASP agreed within 0.05 eV on a centre and 1 point on a share nine times in ten, but another choice of orbitals often changes a share by 10 to 60% of itself, and typically moves a centre by 0.1 eV, or by 0.3 for an early metal's d and 0.7 for a metal's p."}, "notes": ["Our DFT code projects the states on free atoms' orbitals, made orthogonal by Löwdin's method, and our own script averages over energy, so counts and shares are approximate.", "A shell's centre is the mean energy of the middle 80% of its filled states, over all its element's atoms, and its marks are the means around their 10% and 90% points. Its count includes its share of the bonds, so a formally empty shell has one too.", "Energies are from the Fermi level, and states are counted down to −12 eV. A shell may have gaps between its marks, so its centre is a mean and needn't be a level. Weight in a distant band can pull a mark far out, and the centre too.", "Densities of states are of both spins, and are converged to about 5%, except beside narrow peaks and in dips. Those at the Fermi level are averaged over about 0.1 eV, so beside a steep edge they take in its tail.", "The rest of the states lies in shells that aren't named, such as most elements' outer s, or in no orbital, as between the atoms. Most metals' empty p shells aren't projected on, so their neighbours' counts and shares take in part of that weight.", "The remaining notes are on the crystal's structure and ground state.", "r²SCAN puts the magnetic metals Cr, Fe and Co too low in energy beside many of their compounds, so one that has been made can seem unstable, most of all where that element is among its competing phases.", "r²SCAN can give a metal moments that are too large, or that the real one lacks, and can choose the wrong order."], "values": {"filled_shells": {"Fe 3d": {"electrons_per_atom": 6.4, "centre_eV": -3.9, "lower_mark_eV": -5.6, "upper_mark_eV": -1.2}, "Co 3d": {"electrons_per_atom": 7.7, "centre_eV": -2.53, "lower_mark_eV": -4.7, "upper_mark_eV": -0.7}, "Pd 4d": {"electrons_per_atom": 9.3, "centre_eV": -3.27, "lower_mark_eV": -5.3, "upper_mark_eV": -1.3}}, "states_at_the_fermi_level_per_eV_per_atom": 0.46, "mean_states_per_eV_per_atom_in_ranges_from_the_fermi_level": {"−1.5 to 0 eV": 0.91, "−0.3 to 0 eV": 0.47, "0 to 0.3 eV": 0.62, "0 to 1.5 eV": 0.97}, "shares_at_the_fermi_level_percent": {"Pd 4d": 36, "Fe 3d": 27, "Co 3d": 15, "the rest": 22}, "states_at_the_fermi_level_per_eV_per_atom_of_its_element": {"Fe 3d": 0.5, "Co 3d": 0.57, "Pd 4d": 0.26}}, "structure": {"cell": {"a": 5.4, "b": 10.804, "c": 3.81}, "sites": [["Fe", "4g", 0.2485, 0.1217, 0], ["Co", "2b", 0, 0, 0.5], ["Pd", "2d", 0, 0.5, 0.5], ["Pd", "4g", 0.2378, 0.8801, 0], ["Pd", "4h", 0.0131, 0.2455, 0.5]], "relaxed_in": "r²SCAN", "starting_structure": "a calculated one from the Alexandria database"}, "ground_state": {"method": "r²SCAN", "program": "our DFT code", "energy_above_hull_meV_per_atom": 36, "magnetic_order": "ferromagnetic"}, "notes_on_the_results": {"notes": ["Within 1.5 eV of the Fermi level the density of states, per eV and atom and averaged over about 0.1 eV, is highest (1.62) at the lower end of that range. Within 1.5 eV of the Fermi level it is lowest (0.40) at the upper end of that range."]}, "run_times": {"this_property": ["Our DFT code, r²SCAN single point with density of states (16 atoms, 252 k-points, 1,224-point k-mesh for the density of states, spin-polarised): 81 s on 16 vCPUs (AMD EPYC)."]}}